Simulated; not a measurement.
{"formula": "Rb2LiFeF6", "space_group": "R-3m", "property": "electric field gradients and quadrupole couplings", "method": {"name": "r²SCAN+U (U = 2.5 eV on Fe)", "program": "dft", "known_error": "In our tests on 74 crystals, none a known magnet or with a U, 83 quadrupole couplings lay typically 10% from the measured ones, but small ones can be far off, and in four salts with nearly degenerate d orbitals Fe's Mössbauer splittings were mostly 1.6 to 3 times too large."}, "notes": ["The gradients are for atoms at rest. Vzz is the tensor's principal value of largest size. A coupling is the size of eQVzz/h, for the isotope's tabulated quadrupole moment Q (Stone, IAEA, INDC(NDS)-0833, 2021). A site's number counts its element's sites in the structure's order.", "The gradients are those of the magnetic state, whose order, uneven filling of the orbitals or slight distortion can give a site a gradient or an asymmetry that the structure's symmetry forbids. Where it makes a site's atoms differ, the largest is given. An NQR line leaves out the hyperfine field of that order, which would split it.", "The remaining notes are on the crystal's structure and ground state.", "In our tests on five chlorides and bromides, the gap in r²SCAN with a U was up to 1.5 eV too narrow. We have tested no fluoride, whose gap may be several eV too narrow.", "r²SCAN+U can choose the wrong magnetic order, or give one to a crystal that really has none."], "caution": "The crystal's structure or ground state is in some doubt; see the notes after the results.", "structure": {"cell": {"a": 5.869, "c": 28.662}, "sites": [["Rb", "6c", 0, 0, 0.1273], ["Rb", "6c", 0, 0, 0.2836], ["Li", "6c", 0, 0, 0.4038], ["Fe", "3a", 0, 0, 0], ["Fe", "3b", 0, 0, 0.5], ["F", "18h", 0.1502, 0.8498, 0.4585], ["F", "18h", 0.1587, 0.8413, 0.0386]], "relaxed_in": "r²SCAN+U (U = 2.5 eV on Fe)", "starting_structure": "a calculated one from the Materials Project"}, "values": {"sites": {"Rb1": {"Vzz_1e21_V_per_m2": 0.91, "asymmetry": 0.0, "isotope": "87Rb", "quadrupole_coupling_size_MHz": 2.95, "highest_NQR_line_MHz": 1.47}, "Rb2": {"Vzz_1e21_V_per_m2": 0.43, "asymmetry": 0.0, "isotope": "87Rb", "quadrupole_coupling_size_MHz": 1.4, "highest_NQR_line_MHz": 0.698}, "Li": {"Vzz_1e21_V_per_m2": 0.066, "asymmetry": 0.0, "Vzz_axis": "along c", "isotope": "7Li", "quadrupole_coupling_size_MHz": 0.063, "highest_NQR_line_MHz": 0.032}, "Fe1": {"Vzz_1e21_V_per_m2": 0.92, "asymmetry": 0.0}, "Fe2": {"Vzz_1e21_V_per_m2": -2.22, "asymmetry": 0.0}, "F1": {"Vzz_1e21_V_per_m2": 5.45, "asymmetry": 0.28}, "F2": {"Vzz_1e21_V_per_m2": 7.14, "asymmetry": 0.03}}}, "ground_state": {"method": "r²SCAN+U", "program": "dft", "energy_above_hull_meV_per_atom": 0, "magnetic_order": "ferrimagnetic", "kind_of_order_is_decided_in_this_method": false}, "notes_on_the_results": {"notes": ["The remaining notes are on the crystal's structure and ground state.", "The magnetic order is undecided, since the lowest states are too close to rank with confidence. Its opposed Fe moments are equal, as in an antiferromagnet, and it counts as ferrimagnetic only because no symmetry relates their sites."]}, "run_times": {"this_property": ["r²SCAN+U single point with electric field gradients (20 atoms, 200 k-points, spin-polarised): 19 s on 16 vCPUs (AMD EPYC)."]}}